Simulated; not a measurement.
{"formula": "Cs4CdBi2", "space_group": "R-3m", "property": "refractive index and optical absorption", "method": {"name": "r²SCAN with spin–orbit coupling, by independent particles, with the shift that would give HSE06's gap without the coupling, and without excitons, local fields or phonons", "program": "dft", "known_error": "In our tests it missed 15 measured gaps of compounds of Tl, Pb or Bi by 0.4 eV on average, mostly too low, and eight refractive indices were 4% too high."}, "notes": ["Each transition is smeared by 0.1 eV, which limits how well an onset is placed.", "The remaining notes are on the crystal's structure and ground state.", "Without spin–orbit coupling, the gap in r²SCAN+rVV10 of a compound of Pb, Bi or Po can be far wider than the real one, as it is in PbTe and Bi₂Te₃.", "With spin–orbit coupling a gap in r²SCAN+rVV10 is usually too narrow, so it needn't be nearer the real one than the gap without."], "structure": {"cell": {"a": 6.586, "c": 31.517}, "sites": [["Cs", "6c", 0, 0, 0.2078], ["Cs", "6c", 0, 0, 0.3763], ["Cd", "3a", 0, 0, 0], ["Bi", "6c", 0, 0, 0.0865]], "relaxed_in": "r²SCAN+rVV10", "starting_structure": "a calculated one from the Open Quantum Materials Database"}, "values": {"refractive_index_at_long_wavelengths": 2.52, "electronic_permittivity": 6.44, "refractive_index_at_589_nm": 3.22, "refractive_index_at_589_nm_by_polarisation": {"across c": 2.71, "along c": 4.22}, "birefringence_at_long_wavelengths": 0.604, "birefringence_at_589_nm": 1.509, "abbe_number": null, "onset_of_direct_absorption_at_1_per_μm_eV": 1.38, "onset_above_band_gap_eV": 0.6, "onset_of_direct_absorption_at_10_per_μm_eV": 1.71, "direct_absorption_at_589_nm_per_μm": 20, "efficiency_of_an_ideal_solar_cell_0.5_μm_thick_by_direct_absorption_percent": 16.2}, "ground_state": {"method": "r²SCAN+rVV10", "program": "dft", "energy_above_hull_meV_per_atom": 0, "magnetic_order": "none"}, "notes_on_the_results": {"notes": ["Every transition is moved up by 0.18 eV, which without the coupling would make the least direct gap 1.19 eV, as in HSE06. The coupling narrows r²SCAN's least direct gap by 0.40 eV, to 0.61 eV, which the shift makes 0.79 eV. It narrows r²SCAN's band gap by 0.18 eV, and the same change turns the 0.96 eV in HSE06 into 0.78 eV.", "Direct absorption that is under 1 per μm, but can still matter in a thick piece, begins at the least direct gap of 0.79 eV.", "The polarisations' onsets lie close together: their spread, from where one reaches 1 per μm to where all do, is 0.06 eV.", "Up to 8 eV, the mean ε₂, smoothed by 0.1 eV, has peaks of 8.8 at 2.8 eV, 5.0 at 4.2 eV and 4.3 at 5.4 eV.", "Light of 589 nm lies above the direct gap, so the index there is the real part of a complex one, which we haven't tested and which can change fast with the wavelength. The mean index doesn't rise from 656 nm to 486, where it is 3.05 and 2.63, so it has no Abbe number.", "The mean indices, the absorption, its onsets and the efficiency are from n and k averaged over the three principal polarisations, whose permittivities are the eigenvalues of the complex tensor. The electronic permittivity is the mean of those eigenvalues in the static limit, and so needn't be the mean index squared. At 589 nm the three polarisations have indices of 2.71, 2.71 and 4.22, and coefficients 4πk/λ of 12, 12 and 38 per μm. Where the polarisations differ much, a real film or powder can be far from their mean, depending on its grains' size and orientation.", "Sunlight (AM1.5G) offers 55.5 mA/cm² above the band gap of 0.78 eV, of which a film 500 nm thick on a mirror, with no reflection at its front, absorbs 35.9. With only the radiative loss of a perfect absorber with that gap, a film's efficiency would be 16.2%.", "Without the coupling, by the same functional and shift, absorption would reach 1 per μm at 1.68 eV, which is 0.72 eV above its band gap of 0.96 eV; the spread between polarisations would be 0.22 eV; at 589 nm the absorption would be 9.7 per μm and the index 3.52; a film's efficiency would be 15.0%."]}, "run_times": {"this_property": ["r²SCAN single point, 2 runs (7 atoms): 6 s (36 k-points) and 16 s (108 k-points) on 4 vCPUs.", "r²SCAN single point with band energies, 3 runs (7 atoms, 64 k-points): from 7 s (bands at 11 k-points) to 27 s (bands at 51 k-points) on 4 vCPUs, summing to 48 s.", "HSE06 single point with band energies (7 atoms, 49 k-points, bands at 3 k-points): 11 s on 16 vCPUs (AMD EPYC).", "r²SCAN+SOC single point with band energies (7 atoms, 49 k-points, with a search for the band edges over many further k-points): 10 s on 16 vCPUs (Intel Xeon).", "r²SCAN+SOC ground state and band symmetries (7 atoms, 4×4×4 k-mesh): 38 s on 16 vCPUs (Intel Xeon).", "r²SCAN+SOC single point with independent-particle optics (7 atoms, 108 k-points, 2,916-point k-mesh for the optics, 214 bands): 5.1 min on 16 vCPUs (AMD EPYC).", "r²SCAN single point with independent-particle optics (7 atoms, 108 k-points, 2,916-point k-mesh for the optics, 107 bands): 46 s on 16 vCPUs (Intel Xeon).", "r²SCAN single point with independent-particle optics (7 atoms, 108 k-points, 107 bands, k·p interpolation between the k-points): 46 s on 4 vCPUs (Intel Xeon).", "Together these used 2.0 vCPU-hours."]}}